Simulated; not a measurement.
{"formula": "Ba3VO5", "space_group": "P4/ncc", "property": "relaxed structure and formation energy", "method": {"name": "r²SCAN+U (U = 1 eV on V)", "program": "dft", "known_error": "On oxides and halides with a U in our tests, it missed measured formation enthalpies by 0.03 eV per atom and volumes by 1% on average. Its competing phases and elements may have used any of our builds. Put on one zero, their energies agreed within 0.13 meV per atom in nine of ten, but about one magnetic run in fifty ended in another state."}, "notes": ["The hull is built from a list of measured and predicted phases of these elements, in the same method. Most of those were relaxed by a learned potential and then loosely by DFT, which in a few left the potential's cell as it was.", "The energies of the metals with a U, and of O₂, F₂ and Cl₂, each have a shift that is fitted to measured formation enthalpies.", "A label such as Ba1 counts that element's sites, in the structure's order.", "The formation energy is relative to bcc Ba, V's fitted energy and O₂'s fitted energy.", "In our tests on six oxides and oxyhalides of Ti or V with one d electron, the gap in r²SCAN with a U was 0.1 to 0.7 eV too narrow in three, but about 0.8 too wide in the three whose measured gaps are only 0.1 to 0.2 eV.", "r²SCAN+U can choose the wrong magnetic order, or give one to a crystal that really has none.", "A U can give moments to a compound with one d electron that really has none, as it does the metal SrVO₃, and VO₂, whose ions really pair."], "caution": "Some of these results are doubtful; see the notes after them.", "values": {"formation_energy_eV_per_atom": -2.941, "energy_above_hull_meV_per_atom": 0, "band_gap_eV": 1.02, "gap_is_direct": true, "least_direct_gap_eV": 1.02, "density_g_per_cm3": 5.69, "volume_Å3_per_atom": 17.6, "magnetic_order": "antiferromagnetic", "kind_of_order_is_decided_in_this_method": false, "net_moment_μB_per_formula_unit": 0.0, "dimensions_of_bonding": 3, "is_polar": false, "nearest_neighbours_Å": {"V–O": 1.79, "Ba–O": 2.61}, "neighbours": {"Ba1": "10 O (1 at 2.61 and 9 at 2.93 to 3.36 Å)", "Ba2": "8 O at 2.66 to 3.09 Å", "V": "4 O at 1.79 Å [VO₄ tetrahedron, angles 102 to 113°]", "O1": "6 Ba (1 at 2.61, 4 at 2.69 and 1 at 3.36 Å)", "O2": "1 V at 1.79 Å and 5 Ba at 2.66 to 3.19 Å"}, "shortest_distances_of_other_pairs_Å": {"Ba–V": 3.52, "Ba–Ba": 3.74}, "lowest_mixture_of_other_formulas": [{"formula": "Ba2VO4", "space_group": "P2_1/c", "share_of_atoms": 0.778, "formation_energy_eV_per_atom": -2.958, "structure_is_from": "the Materials Project"}, {"formula": "BaO", "space_group": "Fm-3m", "share_of_atoms": 0.222, "formation_energy_eV_per_atom": -2.833, "structure_is_from": "the Materials Project"}], "energy_above_that_mixture_meV_per_atom": -11}, "structure": {"origin_choice": 2, "cell": {"a": 7.287, "c": 11.93}, "sites": [["Ba", "4c", 0.25, 0.25, -0.0037], ["Ba", "8f", 0.0685, 0.9315, 0.25], ["V", "4b", 0.75, 0.25, 0], ["O", "4c", 0.25, 0.25, 0.2778], ["O", "16g", 0.0992, 0.6327, 0.4056]], "relaxed_in": "r²SCAN+U (U = 1 eV on V)", "before_relaxation": {"source": "a guess, made by putting other elements into another crystal's structure, and relaxing or resizing it with learned potentials", "space_group": "P4/ncc", "origin_choice": 2, "cell": {"a": 7.339, "c": 11.889}, "sites": [["Ba", "4c", 0.25, 0.25, 0.0017], ["Ba", "8f", 0.0669, 0.9331, 0.25], ["V", "4b", 0.75, 0.25, 0], ["O", "4c", 0.25, 0.25, 0.2855], ["O", "16g", 0.0915, 0.6454, 0.4042]]}}, "notes_on_the_results": {"notes": ["A learned potential took the relaxation's first steps, and DFT finished it. Its relaxation looked for no distortion of lower symmetry, except any that an order of spins or orbitals brings. A separate calculation of its harmonic phonons, in the same method, gave an imaginary mode. That may mean that the crystal would distort at 0 K, but in a metal or a magnet it can also be only an error of that calculation. These values are for the structure as given.", "The lowest orders that were compared lie within 1 meV per magnetic atom of each other, so in this method the crystal would order only below about 10 K, if at all, unless other pairs of spins couple more strongly.", "Through its 10 O, Ba1 shares faces with 8 Ba, edges with 4 Ba and 4 V, and corners with 10 Ba. Through its 8 O, Ba2 shares faces with 9 Ba, edges with 2 V, and corners with 6 Ba and 2 V. Through its 4 O, V shares edges with 8 Ba, and corners with 4 Ba.", "Another structure of this formula, one from the Materials Project in space group I4/mcm, lies 3 meV per atom above the crystal, which counts as a tie, and has nearly the same volume.", "The relaxed crystal is itself among the listed phases, one built by analogy with a form of Ba₃GeO₅.", "The magnetic order is undecided, since the lowest states are too close to rank with confidence.", "The gap depends on the order: in r²SCAN+U and on the same k-points, another state, with a net moment of 0.5 μB per formula unit, has a gap that is 0.08 eV narrower.", "Occupations of the d shells' natural orbitals, out of 1 for each spin, with U = 1 eV on V: V, majority 0.98, 0.32 × 2, 0.26 × 2 and minority 0.29 × 2, 0.25, 0.22, 0.17.", "The electrons with a U may settle in several states, and this is the lowest that a search found in this cell.", "The band gap is direct, at Z."]}, "run_times": {"relaxation_and_ground_state": ["The learned potential PET-OMat, first guess at the structure, which DFT may not use (36 atoms): 8 s on 4 vCPUs (Intel Xeon).", "r²SCAN+U single point, 5 runs (36 atoms): from 22 s (36 k-points, light settings) to 36 s (18 k-points, spin-polarised) on 4 vCPUs (AMD EPYC), summing to 2.5 min.", "r²SCAN+U single point, 17 runs (spin-polarised): from 17 s (36 atoms, 36 k-points, light settings) to 55 s (36 atoms, 64 k-points) on 16 vCPUs (AMD EPYC), summing to 10 min.", "r²SCAN+U search for the lowest filling of the orbitals, 2 runs (36 atoms, 4 k-points, spin-polarised, light settings): 36 s to 2.1 min each on 4 vCPUs (AMD EPYC).", "r²SCAN+U relaxation (36 atoms, 36 k-points, spin-polarised, 6 steps): 42 s on 16 vCPUs (AMD EPYC).", "r²SCAN+U single point with band energies, 2 runs (36 atoms, 64 k-points, spin-polarised): 37 s (bands at 20 k-points) and 56 s (bands at 32 k-points) on 16 vCPUs (AMD EPYC).", "Together these used 3.7 vCPU-hours."]}}